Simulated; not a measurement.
{"formula": "Hg3Te2S", "space_group": "Imm2", "property": "band gap", "method": {"name": "HSE06, without phonons or spin–orbit coupling, but for the values that name the coupling", "program": "dft", "known_error": "In our tests HSE06 closed several narrow gaps, of up to 0.3 eV, and an optical one of 0.75 eV. A zero can also be false where the real crystal has a lower symmetry."}, "notes": ["The calculation keeps the crystal's symmetry, so it could miss a gap that needs orbitals or charges to order, or atoms to pair.", "The change that spin–orbit coupling makes to the gap is from HSE06 made self-consistent with it.", "A gap that the coupling opens usually lies between inverted bands.", "The remaining notes are on the crystal's structure and ground state.", "The ground state's two gaps alone don't show whether spin–orbit coupling has inverted the bands."], "caution": "The crystal's structure or ground state is in some doubt; see the notes after the results.", "structure": {"cell": {"a": 4.471, "b": 13.457, "c": 6.271}, "sites": [["Hg", "2a", 0, 0, 0], ["Hg", "4d", 0, 0.3488, 0.0388], ["Te", "4d", 0, 0.1666, 0.2705], ["S", "2b", 0, 0.5, 0.2823]], "relaxed_in": "r²SCAN+rVV10", "starting_structure": "a calculated one from the Alexandria database"}, "values": {"band_gap_eV": 0.0, "band_gap_with_spin_orbit_eV": 0.05}, "ground_state": {"method": "r²SCAN+rVV10", "program": "dft", "energy_above_hull_meV_per_atom": 29, "band_gap_eV": 0.0, "band_gap_with_spin_orbit_eV": 0.05, "magnetic_order": "none"}, "notes_on_the_results": {"notes": ["The bands touch, cross or nearly do, so any gap is under 0.05 eV.", "The band edges aren't followed once the gap has closed, so how far the bands overlap or have crossed is unknown.", "The remaining notes are on the crystal's structure and ground state.", "The ground state's bands, in r²SCAN+rVV10, touch or overlap only slightly, and that functional can close a real gap."]}, "run_times": {"this_property": ["HSE06 single point with band energies (6 atoms, 72 k-points, bands at 2 k-points): 20 s on 16 vCPUs (Intel Xeon 6975P-C).", "HSE06+SOC single point with band energies, 5 runs (6 atoms, 72 k-points): from 4.2 min (bands at 11 k-points) to 6.5 min (bands at 3 k-points) on 16 vCPUs, summing to 28 min.", "Together these used 7.6 vCPU-hours."]}}